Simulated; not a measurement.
{"formula": "Ca4TiN4", "space_group": "P-1", "property": "point defect", "of": {"defect": "Ti vacancy"}, "method": {"name": "r²SCAN supercell at one k-point, searched from several starting structures in PBEsol, corrected for its size, and set against HSE06's band edges", "program": "VASP 6.6.1, with our DFT code for the band edges and the permittivity, and pydefect 0.10.1 for the correction", "known_error": "This sort of defect wasn't checked systematically, but donors' levels deeper than 0.1 eV were 0.4 eV from measured ones on average, and anion vacancies' 0.6 eV; formation energies were 0.5 eV off for Schottky and Frenkel pairs, nearly all in halides, and a like calculation of neutral oxygen vacancies was 0.8 eV off."}, "notes": ["Charges from +4 to −4 were calculated, in a supercell of 54 atoms whose images lie 9.8 Å apart. There, at one mean-value k-point, away from Γ, VASP relaxed 72 defect structures with PBEsol, and then, with r²SCAN, the best at each charge that the defect held. A relaxation stops, often at its first step in the second functional, once it is predicted to gain under 4 meV more in the first or 8 meV in the second, and that gain is counted. One that runs out of steps may have up to 50 meV left. The size correction (after Kumagai and Oba) uses a static permittivity of 14.0 to 18.1 by axis.", "N₂ is taken as no richer than at 1000 K and 1 bar, and all else is at 0 K.", "The remaining notes are on the crystal's structure and ground state.", "The gap in r²SCAN is typically 20 to 30% too narrow, by our tests."], "caution": "Some of these results are doubtful; see the notes after them.", "structure": {"cell": {"a": 5.972, "b": 6.009, "c": 8.957, "alpha": 71.69, "beta": 79.55, "gamma": 67.97}, "sites": [["Ca", "2i", 0.2287, 0.4204, 0.3231], ["Ca", "2i", 0.2358, 0.9543, 0.1063], ["Ca", "2i", 0.2611, 0.7703, 0.5189], ["Ca", "2i", 0.2706, 0.5191, 0.9274], ["Ti", "2i", 0.284, 0.1523, 0.7435], ["N", "2i", 0.0294, 0.2916, 0.8898], ["N", "2i", 0.1186, 0.1674, 0.5718], ["N", "2i", 0.482, 0.3649, 0.696], ["N", "2i", 0.487, 0.824, 0.8639]], "relaxed_in": "r²SCAN", "starting_structure": "a measured one from the Crystallography Open Database"}, "values": {"host_band_gap_eV": 2.48, "stable_charges": null, "transition_levels": [{"charges": "+4/+3", "above_valence_band_eV": 0.69, "below_conduction_band_eV": 1.79}, {"charges": "+3/+2", "above_valence_band_eV": 0.81, "below_conduction_band_eV": 1.68}, {"charges": "+2/+1", "above_valence_band_eV": 1.04, "below_conduction_band_eV": 1.44}, {"charges": "+1/0", "above_valence_band_eV": null, "below_conduction_band_eV": null}, {"charges": "0/-1", "above_valence_band_eV": null, "below_conduction_band_eV": null}, {"charges": "-1/-2", "above_valence_band_eV": 1.79, "below_conduction_band_eV": 0.7}, {"charges": "-2/-4", "above_valence_band_eV": 2.46, "below_conduction_band_eV": 0.02}], "formation_energy_with_fermi_level_at_valence_band_top_eV": {"+4": 0.43, "+3": 1.13, "+2": 1.94, "+1": 2.98, "0": null, "-1": 6.29, "-2": 8.08, "-3": 10.84, "-4": 13.01}, "formation_energy_with_fermi_level_in_mid_gap_eV": null, "growth_for_these_energies": {"favours_the_defect": "most", "chemical_potentials_from_elements_at_0_K_eV": {"Ti": -4.47}, "in_equilibrium_with": ["N₂ gas at 1000 K and 1 bar", "solid Ca₃N₂ from the Materials Project"]}, "opposite_growth": {"chemical_potentials_from_elements_at_0_K_eV": {"Ti": -1.11}, "in_equilibrium_with": ["elemental Ca", "solid TiN from the Materials Project"], "adds_to_formation_energy_eV": 3.36}, "unpaired_electrons": {"+4": 0, "+3": 1, "+2": 0, "+1": 1, "0": 0, "-1": 1, "-2": 0, "-4": 0}, "capture_of_a_carrier": {"charge_before": 2, "captures": "electron", "zero_phonon_line_eV": 1.44, "relaxation_energy_eV": 0.49, "mean_phonon_energy_meV": 43, "huang_rhys_factor": 11.5, "classical_barrier_to_nonradiative_capture_eV": 0.45, "emission_peak_if_radiative_eV": 0.95, "emission_width_at_300_K_eV": 0.42}}, "ground_state": {"method": "r²SCAN", "program": "our DFT code", "energy_above_hull_meV_per_atom": 0, "magnetic_order": "none"}, "notes_on_the_results": {"notes": ["Aligned by the mean electrostatic potential, HSE06's valence-band top lies 0.46 eV below r²SCAN's, and its conduction-band bottom 0.10 eV above r²SCAN's, whose gap is 1.93 eV with the supercell's settings. Unless it is said below, a deep level stays put while those edges move, so its depth changes by that edge's shift.", "The level (−2/−4) takes more than one electron at once (negative U), and there the charge −3 lies 0.30 eV higher.", "At a charge of −4, its 4 nearest N (at first 1.93 to 1.97 Å away) move by 0.2 to 0.5 Å outwards. At a charge of −2, one Ca atom nearby moves 2.9 Å, into the empty site, and then has 4 N at 2.22 to 2.38 Å, and two N have formed a bond of 1.49 Å. At a charge of −1, with one unpaired electron and 81% of the atoms' spin on two N, one Ca atom nearby moves 2.6 Å, into the empty site, and then has 4 N at 2.22 to 2.65 Å, and two N have formed a bond of 1.37 Å. At a charge of +1, with one unpaired electron and 60% of the atoms' spin on three Ca and three N, one N atom nearby moves 2.5 Å, into the empty site, and then has 2 N at 1.35 Å. At a charge of +2, one N atom nearby moves 2.5 Å, into the empty site, and then has 2 N at 1.35 Å.", "At a charge of 0 it or the atoms near it can rearrange, but the best such structure that was found misses being stable by 0.50 eV where it comes nearest: one N atom nearby moves 2.3 Å, into the empty site, and then has 1 N at 1.27 Å.", "At a charge of +2 the defect can capture an electron from the conduction-band bottom, which frees 1.44 eV. The atoms then move, by 2.1 amu^½ Å in mass-weighted distance, and give 0.49 eV to phonons, so the emission peaks at 0.95 eV. Of that relaxation, 0.22 eV is the correction for the cell's size, mostly for the ions' polarisation beyond it. The motion and its forces are only those within the cell. By the forces that set off that motion, the phonons' mean energy is 43 meV, and so the Huang–Rhys factor is 11. That makes the band 0.34 eV wide at half its height in the cold, and 0.42 eV at 300 K. The two states' parabolas cross 0.45 eV up, which is the classical barrier to capture without light. Any error in HSE06's gap passes into these energies. Stiff modes rule the phonons' mean energy, so the Huang–Rhys factor is a lower bound. In our tests in GaN, this method's emission peaks were 0.15 to 0.9 eV too low.", "At a charge of −2 or above, the vacancy's holes can bond the anions around it in many ways. So further starting structures brought those anions together, or moved one towards the empty site. The most promising new structures, if any, were also relaxed in r²SCAN, and count where it finds them clearly lower. A still lower one isn't ruled out. That near the conduction-band bottom, and at so high a charge, (−2/−4) may not lie in the gap at all, given the error of the correction for the cell's size.", "The closed shell at a charge of 0 came out unstable beside a stable open one, from whose structure it wasn't started. So a lower form or spin of it may have been missed, and its energy and levels aren't settled. That charge may be the lowest in mid-gap, so the energy there isn't settled. With the Fermi level at the conduction-band bottom, Ca on Ti's site and a distant vacancy of Ca together cost 2.4 eV less, so there this vacancy may turn into such a pair.", "These numbers aren't settled, and are only for information. The charges that came out stable are +4, +3, +2, +1, −1, −2 and −4. With the Fermi level at the valence-band top, the formation energy came out at 5.14 eV at a charge of 0. Counted from the valence-band top, the runs put the level (+1/−1) at 1.66 eV. In mid-gap the formation energy came out at 4.22 eV.", "The size correction reaches 3.0 eV, so the energy at a charge of +4, −3 and −4 is less sure. The level (−2/−4) lies inside r²SCAN's own conduction band, and would leave the gap if it moved with that edge to HSE06's. The charges +3 and +2 are stable by 0.12 eV at most, which is within this method's error, so they may not all be stable. Its structure at a charge of +4 and +3 isn't described here, and may differ by bonds that are broken or made. At a charge of −2 and −1 it has in effect become Ca on Ti's site beside a vacancy of Ca. No barrier to that change was calculated, so a plain vacancy may persist, with other levels. Only the nearest neighbours are listed, so longer bonds may be left out. HSE06 often makes so wide a gap too narrow, by a few tenths of an eV or, in the widest, by over 2 eV, so levels may lie further from one edge or both than is given, and one just inside the true gap may be missed. The edges' error also passes into the formation energies of charged states, and of those with a shallow or localised carrier."]}, "run_times": {"this_property": ["Our DFT code, r²SCAN single point (18 atoms, 32 k-points): 10 s on 4 vCPUs (AMD EPYC).", "Our DFT code, HSE06 single point (18 atoms, 32 k-points): 2.0 min on 16 vCPUs (AMD EPYC).", "Our DFT code, r²SCAN single point with band energies (18 atoms, 75 k-points, bands at 4 k-points): 7 s on 16 vCPUs (AMD EPYC).", "Our DFT code, r²SCAN DFPT Γ-point phonons, permittivity and Born charges with their ground state (18 atoms, 60 k-points, further k-points of its own for the field's response): 84 s on 16 vCPUs (AMD EPYC).", "pydefect, finite-size charge corrections, 75 runs: 2 to 3 s each on 4 vCPUs, summing to 2.6 min.", "Its runs, timed or not, include those on the perfect crystal, and any on an element, but not those behind its hull of competing phases."]}}